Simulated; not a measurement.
{"formula": "ScFeRuP2", "space_group": "I-4m2", "property": "electric field gradients and quadrupole couplings", "method": {"name": "r²SCAN", "program": "dft", "known_error": "In our tests on 74 crystals, 83 quadrupole couplings of various elements lay typically 10% from the measured ones, and within 25% four times in five, though small ones can be far off."}, "notes": ["The gradients are for atoms at rest. Vzz is the tensor's principal value of largest size. A coupling is the size of eQVzz/h, for the isotope's tabulated quadrupole moment Q (Stone, IAEA, INDC(NDS)-0833, 2021).", "The remaining notes are on the crystal's structure and ground state.", "r²SCAN puts the magnetic metals Cr, Fe and Co too low in energy beside many of their compounds, so one that has been made can seem unstable, most of all where that element is among its competing phases."], "caution": "Some of these results are doubtful; see the notes after them.", "structure": {"cell": {"a": 3.864, "c": 9.193}, "sites": [["Sc", "2a", 0, 0, 0], ["Fe", "2c", 0, 0.5, 0.25], ["Ru", "2d", 0, 0.5, 0.75], ["P", "4e", 0, 0, 0.3764]], "relaxed_in": "r²SCAN", "starting_structure": "a calculated one from the Alexandria database"}, "values": {"sites": {"Sc": {"Vzz_1e21_V_per_m2": -1.99, "asymmetry": 0.0, "Vzz_axis": "along c", "isotope": "45Sc", "quadrupole_coupling_size_MHz": 10.6, "highest_NQR_line_MHz": 2.26}, "Fe": {"Vzz_1e21_V_per_m2": -1.27, "asymmetry": 0.0}, "Ru": {"Vzz_1e21_V_per_m2": 1.68, "asymmetry": 0.0, "isotope": "101Ru", "quadrupole_coupling_size_MHz": 18.7, "highest_NQR_line_MHz": 5.62}, "P": {"Vzz_1e21_V_per_m2": 3.47, "asymmetry": 0.21}}}, "ground_state": {"method": "r²SCAN", "program": "dft", "energy_above_hull_meV_per_atom": 55, "magnetic_order": "none"}, "notes_on_the_results": {"notes": ["At Fe, Ru and P, a coarser mesh of k-points may change the gradient by up to a quarter, or by 0.04 × 10²¹ V/m² where it is small."]}, "run_times": {"this_property": ["r²SCAN single point with electric field gradients, 2 runs (5 atoms): 15 s (3,087 k-points) and 24 s (5,400 k-points) on 4 vCPUs (AMD EPYC)."]}}